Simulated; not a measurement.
{"formula": "Y2NiSn6", "space_group": "Cmmm", "property": "plasma frequency and Fermi velocity", "method": {"name": "r²SCAN", "program": "The DFT code and BoltzTraP2 26.3.1", "known_error": "In our tests on 28 metals, its plasma frequencies missed the measured ones by 13% in the median and were mostly too high, most of all in the magnets Fe and FeSn, at 1.7 and 2.6 times the measured."}, "notes": ["BoltzTraP2 interpolated the bands from 440 irreducible k-points. The sums over the Fermi surface are at 300 K, without spin–orbit coupling. The plasma frequency is Drude's, unscreened. All electrons are taken to have one mean free path λ, which isn't calculated. Correlations that make electrons heavier are left out."], "structure": {"cell": {"a": 4.33, "b": 22.901, "c": 4.396}, "sites": [["Y", "4i", 0, 0.1752, 0], ["Ni", "2c", 0.5, 0, 0.5], ["Sn", "4i", 0, 0.4323, 0], ["Sn", "4j", 0, 0.0684, 0.5], ["Sn", "4j", 0, 0.2932, 0.5]], "relaxed_in": "r²SCAN", "starting_structure": "a calculated one, made by putting other elements into a structure from the Materials Project or the Crystallography Open Database and relaxing it with the learned potential PET-OMat"}, "values": {"plasma_frequency_eV": 4.44, "rms_fermi_velocity_1e5_m_per_s": 7.72, "resistivity_times_mean_free_path_1e-16_ohm_m2": 20.4, "lowest_plasma_frequency_eV": 2.43, "highest_plasma_frequency_eV": 5.43, "resistivity_times_mean_free_path_along_best_axis_1e-16_ohm_m2": 13.7, "resistivity_times_mean_free_path_along_worst_axis_1e-16_ohm_m2": 57.8}, "ground_state": {"method": "r²SCAN", "program": "dft", "energy_above_hull_meV_per_atom": 0, "magnetic_order": "none"}, "notes_on_the_results": {"notes": ["The plasma frequency is 5.43 eV along a, 4.87 along c and 2.43 along b, with a root mean square of 4.44. On their own k-mesh, these sums have 0.31 states per eV and atom at the Fermi level.", "The resistivity times λ is 13.7 × 10⁻¹⁶ Ω m² along a, 17.8 along c and 57.8 along b, with a harmonic mean of 20.4."]}, "run_times": {"this_property": ["r²SCAN single point with band energies, 5 runs (9 atoms, 243 k-points): from 9 s (bands at 85 k-points) to 16 s (bands at 440 k-points) on 16 vCPUs (AMD EPYC), summing to 59 s.", "BoltzTraP2, band interpolation and Boltzmann transport, 3 runs (9 atoms, 5 bands): from 5 s (85 irreducible k-points) to 5 s (440 irreducible k-points) on 4 vCPUs (Intel Xeon), summing to 15 s.", "Together these used 17 vCPU-minutes."]}}